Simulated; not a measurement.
{"formula": "LaAu2Sb", "space_group": "Pmmn", "property": "Mössbauer parameters", "of": {"nucleus": "197Au"}, "method": {"name": "r²SCAN", "program": "dft", "known_error": "Those of linear gold(I) were 11 to 38% too small, and those of square-planar gold(III) up to 1.9 mm/s off, most of all where the measured one is near zero."}, "notes": ["Spin–orbit coupling is left out, which can move the gradients at and beside Au and Sb. In our tests it moved some heavy elements' by next to nothing, and Bi's in Bi₂Se₃ by over half.", "The line was fitted to shifts from −1.47 to +2.45 mm/s, so one outside that range may be further off."], "values": {"sites": {"Au": {"isomer_shift_mm_per_s": null, "quadrupole_splitting_mm_per_s": 1.96, "Vzz_1e21_V_per_m2": 17.7, "asymmetry": 0.53, "Vzz_axis": "at 90° to its shortest bond (to Sb)"}}}, "structure": {"origin_choice": 2, "cell": {"a": 4.79, "b": 6.862, "c": 5.885}, "sites": [["La", "2a", 0.25, 0.25, 0.1337], ["Au", "4e", 0.25, -0.0027, 0.6722], ["Sb", "2b", 0.25, 0.75, 0.2805]], "relaxed_in": "r²SCAN", "starting_structure": "a calculated one from the Alexandria database"}, "ground_state": {"method": "r²SCAN", "program": "dft", "energy_above_hull_meV_per_atom": 128, "magnetic_order": "none"}, "notes_on_the_results": {"notes": ["The parameters are for atoms at rest. Velocities are for the γ ray of 77.3 keV. The splitting has the sign of eQVzz, for the ground level's tabulated quadrupole moment Q of +547 mb (Stone, IAEA, INDC(NDS)-0833, 2021).", "At Au the isomer shift comes out as +4.62 mm/s.", "By Löwdin's projections in the DFT code, Au's d orbitals hold 9.66 electrons, and dxy + dx²−y² − (dxz + dyz)/2 − dz² is −0.03, with z along the axis of Vzz. These counts move charge from anions to cations, so they compare only between sites with like neighbours, and to about 0.03 electron. A positive imbalance makes Vzz more positive, but uneven p orbitals, which aren't counted, often outweigh it.", "The isomer shift is against a source in Pt, from the density at the nucleus by a straight line that is fitted to the measured shifts of 12 sites. It misses those by nearly a fifth of their range, so the shift isn't given as a value."]}, "run_times": {"this_property": ["r²SCAN single point with electric field gradients (8 atoms, 2,080 k-points): 97 s on 4 vCPUs (Intel Xeon).", "r²SCAN single point with electric field gradients on a coarser k-mesh as a check (8 atoms, 980 k-points): 31 s on 4 vCPUs (Intel Xeon).", "r²SCAN single point (8 atoms, 420 k-points): 37 s on 4 vCPUs (Intel Xeon).", "Together these used 11 vCPU-minutes."]}}